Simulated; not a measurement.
{"formula": "Cu2GeSe3", "space_group": "Cc", "property": "self-trapping of a carrier as a small polaron", "of": {"carrier": "hole"}, "method": {"name": "r²SCAN supercell at one k-point, searched from several distortions in PBEsol, with the carrier's self-interaction avoided by taking its energy from an orbital of the distorted, neutral cell and its forces from a run with a twentieth of it", "program": "VASP 6.6.1, with our DFT code for the permittivities", "known_error": "In 34 cases in oxides and halides, of which only three were free holes, it agreed with measurement on whether a carrier traps itself."}, "notes": ["A starting distortion around a single atom was calculated for Cu and Se, and for no other element. A lower state may have been missed, since the starting structures covered two of the three sites of Se.", "Only a few of the crystal's bonds and sites were distorted, so a trap elsewhere isn't ruled out.", "The remaining notes are on the crystal's structure and ground state.", "r²SCAN puts Cu's and Ag's filled d levels too high, so such a compound's gap is typically 0.6 to 1.1 eV too narrow, and can close."], "structure": {"cell": {"a": 6.784, "b": 11.822, "c": 6.826, "beta": 109.16}, "sites": [["Cu", "4a", 0, 0.0842, 0], ["Cu", "4a", 0.0117, 0.2521, 0.5025], ["Ge", "4a", 0.0228, 0.4129, 0.0196], ["Se", "4a", 0.3798, 0.0847, 0.1314], ["Se", "4a", 0.3851, 0.2498, 0.6321], ["Se", "4a", 0.3931, 0.4151, 0.1281]], "relaxed_in": "r²SCAN", "starting_structure": "a measured one from the Crystallography Open Database"}, "values": {"trapping_energy_eV": 0.0}, "ground_state": {"method": "r²SCAN", "program": "our DFT code", "energy_above_hull_meV_per_atom": 12, "magnetic_order": "none"}, "notes_on_the_results": {"notes": ["The supercell has 48 atoms, and its images lie 10.4 Å apart. In that cell, at one mean-value k-point, away from Γ, VASP relaxed seven starting distortions with PBEsol, in which none bound the hole, and then the likeliest of them with r²SCAN. In r²SCAN, at that k-point, the undistorted cell's highest filled orbital is 57% on Cu and 40% on Se, counting only what lies within spheres about the atoms.", "No self-trapped hole was found. From the likeliest starting structure it spread too far to count as localised in both functionals, even when the forces that it exerts on the atoms were artificially increased. So the trapping energy is given as 0. A large polaron, wider than the cell, isn't ruled out."]}, "run_times": {"this_property": ["Our DFT code, r²SCAN single point (12 atoms, 36 k-points): 11 s on 4 vCPUs (Intel Xeon 6975P-C).", "Our DFT code, r²SCAN DFPT permittivity and Born charges with their ground state (12 atoms, 36 k-points): 4.6 min on 16 vCPUs (AMD EPYC).", "Our DFT code, r²SCAN DFPT Γ-point phonons with their ground state (12 atoms, 36 k-points): 34 min on 16 vCPUs (AMD EPYC)."]}}